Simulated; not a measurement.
{"formula": "La2Pd4AuSi3", "space_group": "P-4m2", "property": "Mössbauer parameters", "of": {"nucleus": "197Au"}, "method": {"name": "r²SCAN", "program": "dft", "known_error": "Those of linear gold(I) were 11 to 38% too small, and those of square-planar gold(III) up to 1.9 mm/s off, most of all where the measured one is near zero."}, "notes": ["Spin–orbit coupling is left out, which can move the gradients at and beside Au. In our tests it moved some heavy elements' by next to nothing, and Bi's in Bi₂Se₃ by over half.", "The line was fitted to shifts from −1.47 to +2.45 mm/s, so one outside that range may be further off."], "values": {"sites": {"Au": {"isomer_shift_mm_per_s": null, "quadrupole_splitting_mm_per_s": 1.82, "Vzz_1e21_V_per_m2": 17.2, "asymmetry": 0, "Vzz_axis": "along c"}}}, "structure": {"cell": {"a": 4.322, "c": 10.211}, "sites": [["La", "2g", 0, 0.5, 0.2554], ["Pd", "1a", 0, 0, 0], ["Pd", "1b", 0.5, 0.5, 0], ["Pd", "2g", 0, 0.5, 0.6498], ["Au", "1c", 0.5, 0.5, 0.5], ["Si", "1d", 0, 0, 0.5], ["Si", "2g", 0, 0.5, 0.8819]], "relaxed_in": "r²SCAN", "starting_structure": "a calculated one from the Alexandria database"}, "ground_state": {"method": "r²SCAN", "program": "dft", "energy_above_hull_meV_per_atom": 71, "magnetic_order": "none"}, "notes_on_the_results": {"notes": ["The parameters are for atoms at rest. Velocities are for the γ ray of 77.3 keV. The splitting has the sign of eQVzz, for the ground level's tabulated quadrupole moment Q of +547 mb (Stone, IAEA, INDC(NDS)-0833, 2021).", "At Au the isomer shift comes out as +3.43 mm/s.", "By Löwdin's projections in the DFT code, Au's d orbitals hold 9.64 electrons, and dxy + dx²−y² − (dxz + dyz)/2 − dz² is +0.01, with z along the axis of Vzz. These counts move charge from anions to cations, so they compare only between sites with like neighbours, and to about 0.03 electron. A positive imbalance makes Vzz more positive, but uneven p orbitals, which aren't counted, often outweigh it.", "The isomer shift is against a source in Pt, from the density at the nucleus by a straight line that is fitted to the measured shifts of 12 sites. It misses those by nearly a fifth of their range, so the shift isn't given as a value."]}, "run_times": {"this_property": ["r²SCAN single point with electric field gradients (10 atoms, 2,048 k-points): 2.5 min on 4 vCPUs (Intel Xeon).", "r²SCAN single point with electric field gradients on a coarser k-mesh as a check (10 atoms, 968 k-points): 99 s on 4 vCPUs (Intel Xeon).", "r²SCAN single point (10 atoms, 486 k-points): 50 s on 4 vCPUs (Intel Xeon).", "Together these used 20 vCPU-minutes."]}}